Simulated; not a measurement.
{"formula": "MgZrN2", "space_group": "I4_1/amd", "property": "point defect", "of": {"defect": "O on N's site"}, "method": {"name": "r²SCAN supercell at one k-point, searched from several starting structures in PBEsol, relaxed in VASP, given its energies by single points in our DFT code, corrected for its size, and set against HSE06's band edges", "program": "VASP 6.6.1 for the supercells' structures, with our DFT code for their energies, our DFT code for the band edges and the permittivity, and pydefect 0.10.1 for the correction", "known_error": "Twenty donors' levels were 0.15 eV from measured ones on average, but the seven deeper than 0.1 eV were 0.4 off and the worst 1.4; formation energies were 0.5 eV off for Schottky and Frenkel pairs, nearly all in halides, and a like calculation of neutral oxygen vacancies was 0.8 eV off. All those tests but the oxygen vacancies' had VASP's energies for the supercells, and not our DFT code's. The cells weren't relaxed again in our DFT code, which would usually change the energies only slightly."}, "notes": ["Charges from +1 to −1 were calculated, in a supercell of 80 atoms whose images lie 10.0 Å apart. There, at one mean-value k-point, away from Γ, VASP relaxed ten defect structures with PBEsol, and then, with r²SCAN, the best at each charge that the defect held. A relaxation stops, often at its first step in the second functional, once it is predicted to gain under 4 meV more in the first or 8 meV in the second, and that gain is counted. One that runs out of steps may have up to 50 meV left. The size correction (after Kumagai and Oba) uses a static permittivity of 42 to 56 by axis.", "Only the nearest neighbours are listed, so longer bonds may be left out."], "caution": "Some of these results are doubtful; see the notes after them.", "structure": {"origin_choice": 2, "cell": {"a": 4.457, "c": 9.209}, "sites": [["Mg", "4a", 0, 0.75, 0.125], ["Zr", "4b", 0, 0.25, 0.375], ["N", "8e", 0, 0.25, 0.1347]], "relaxed_in": "r²SCAN", "starting_structure": "a calculated one from the Materials Project"}, "values": {"host_band_gap_eV": 1.6, "stable_charges": [1, 0], "further_charges_may_be_stable": true, "transition_levels": [{"charges": "+1/0", "above_valence_band_eV": 1.59, "below_conduction_band_eV": 0.0, "kind": "shallow donor"}], "formation_energy_with_fermi_level_at_valence_band_top_eV": {"+1": -1.21, "0": 0.38}, "formation_energy_with_fermi_level_in_mid_gap_eV": -0.42, "growth_for_these_energies": {"favours_the_defect": "most", "chemical_potentials_from_elements_at_0_K_eV": {"O": -4.57, "N": -1.03}, "in_equilibrium_with": ["solid MgO from the Materials Project", "solid MgZr₃N₄ from our own calculations"]}}, "ground_state": {"method": "r²SCAN", "program": "our DFT code", "energy_above_hull_meV_per_atom": 0, "magnetic_order": "none"}, "notes_on_the_results": {"notes": ["Aligned by the mean electrostatic potential, HSE06's valence-band top lies 0.53 eV below r²SCAN's, and its conduction-band bottom 0.07 eV above r²SCAN's, whose gap is 1.00 eV with the supercell's settings. Unless it is said below, a deep level stays put while those edges move, so its depth changes by that edge's shift.", "The formation energies and levels are from single points in our DFT code with r²SCAN, at the same k-point, on the structures that VASP relaxed: the perfect cell's and the defect's at a charge of +1. The elements' energies are our DFT code's too, as the chemical potentials are. The structures, the spins, the orbitals that decide which states count and the band masses are VASP's. So are r²SCAN's own gap and band edges above.", "The level (+1/0) is shallow: no deeper state of its electron was found by a search that began in PBEsol, and a hydrogen-like model with a calculated band mass of 0.29 free-electron masses binds it by under 0.01 eV.", "At a charge of +1, it has 3 Mg at 2.23 to 2.42 Å and 3 Zr at 2.31 Å, where N had 3 Zr at 2.22 Å and 3 Mg at 2.23 to 2.39 Å.", "At a charge of −1 the extra electrons spread widely from each of the search's usual starting structures that settled in PBEsol, whose conduction band lies too low. So four distorted starting structures were relaxed again at a k-point where that band lies 0.55 eV higher. None gave a settled structure with those electrons localised in the gap. A DX centre isn't ruled out.", "N₂ and O₂ are taken as no richer than at 1000 K and 1 bar, and all else is at 0 K. With the Fermi level less than 1.21 eV above the valence-band top its energy is below zero, so it would form until it had pushed the Fermi level back.", "The remaining notes are on the crystal's structure and ground state.", "At its size, the gap in r²SCAN is typically 20 to 40% too narrow, by our tests, and can be under half the real one."]}, "run_times": {"this_property": ["Our DFT code, r²SCAN single point, 3 runs: from 2 s (8 atoms, 5×5×5 k-mesh) to 39 s (80 atoms, 1 k-point) on 4 vCPUs, summing to 62 s.", "Our DFT code, HSE06 single point (8 atoms, 147 k-points): 9.7 min on 16 vCPUs (Intel Xeon).", "Our DFT code, r²SCAN single point with band energies (8 atoms, 245 k-points, bands at 4 k-points): 4 s on 4 vCPUs (Intel Xeon 6975P-C).", "Our DFT code, r²SCAN DFPT Γ-point phonons, permittivity and Born charges with their ground state (8 atoms, 245 k-points, 980-point k-mesh for the density and further k-points of its own for the field's response): 32 s on 16 vCPUs (Intel Xeon).", "pydefect, finite-size charge corrections, 9 runs: 2 s each on 4 vCPUs, summing to 18 s.", "Its runs, timed or not, include those on the perfect crystal, and any on an element, but not those behind its hull of competing phases."]}}